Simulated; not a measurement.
{"material": "amorphous SiO₂/largely crystalline HfO₂ with an oxide layer of 75% Ta and 25% V", "family": "dipole layers between amorphous silica and largely crystalline hafnia", "design": {"dopant": "Ta", "codopant": "V", "share": 25}, "added_cations_1e14_per_cm2": {"Ta": 5.44, "V": 1.81}, "method": "Learned potentials made this structure. NEP89 quenched the two films, and PET-MAD relaxed them, and then, with every mass set to 25 u, melted the middle of the stack at 5000 K, held it at 3200 K for 4.5 ps, cooled it to 1400 K in 9 ps and then to 100 K, and relaxed it. r²SCAN at 500 eV (PAW, Γ point, dipole correction) then relaxed it for up to 12 steps, towards 0.12 eV/Å. Atoms tagged 0 stayed where the potentials put them, and those tagged 2 moved as one body. The undoped stacks' and crystalline oxides' values were calculated beforehand in the DFT code, with the same PAW files. A threshold shift is the vacuum step of a blank, which is the same stack with a layer of HfO₂, less this stack's.", "check_against_measurements": "This method missed its check: for six elements, differences between mean shifts were 0.32 V off, where 0.25 was allowed and predicting no change gives 0.44. That supports a large change's direction, and not its size. The other quantities are unchecked. No measured shift was compared for V.", "limits": "There is no silicon channel, gate metal or fixed charge, and the layer was put at the interface by hand. The potentials have no explicit long-range electrostatics. PET-MAD's energies favour large dipoles more than r²SCAN's do, so it probably exaggerates differences between layers. The slab's free faces can set its gap. The melt's height is fixed by an assumed volume for each oxide, which the added thickness mostly repeats.", "note": "This is one small glass. Its step scatters from glass to glass by 0.6 to 1.2 V, depending on the layer, so only the mean of many is a prediction. A state's shares are as the DFT code divides it among the atoms, and another division would give other shares.", "zero_of_the_shifts": "The blank only adds HfO₂ to HfO₂, which should shift nothing, yet its vacuum step lies 0.26 ± 0.05 V from that of the stack with no layer, for an unknown cause. So the zero of these shifts is unsure by about that much, and those from the blank were mostly more negative than the measured ones. This layer's mean shift is negative from the blank and positive from the stack with no layer, so the calculation doesn't show which way it moves a threshold.", "threshold_shift_of_all_cells_V": {"mean": -0.199, "standard_error": 0.051, "cells": 126, "mean_from_the_stack_with_no_layer": 0.058}, "r2SCAN": {"vacuum_step_hafnia_less_silica_eV": -0.666, "slab_gap_eV": 1.458, "highest_filled_state_shares": {"O": 0.94, "Si": 0.06, "Hf": 0.0, "Ta": 0.0, "V": 0.0}, "lowest_empty_state_shares": {"O": 0.27, "Si": 0.0, "Hf": 0.03, "Ta": 0.02, "V": 0.68}, "threshold_shift_V": -0.729, "largest_force_left_eV_per_angstrom": 0.062, "dopants": {"Ta": {"effective_coordination_number": 5.16, "oxygen_bond_angstrom": 1.946, "share_of_its_oxygens_on_Si": 0.13, "share_of_its_oxygens_on_Hf": 0.7}, "V": {"effective_coordination_number": 3.42, "oxygen_bond_angstrom": 1.693, "share_of_its_oxygens_on_Si": 0.0, "share_of_its_oxygens_on_Hf": 0.38}}, "Si_O_Si_bridges": 45, "oxygens_on_one_Si": 5, "O_O_bonds": 0}, "structure_from_the_learned_potentials": {"cell_angstrom": [10.5, 10.5, 30.0], "elements": "O O Si O Si O O O O O Si Si O O O O O O O Si O O Si O O O O O Si O O O O Si O Si O Si O O Si O O O Si O O O Si O Si Si Si Si Si O O O O O O O O O Si Si Si Si O Si O Si O O O Hf O O O O O O O Hf Hf O O O O O Hf Hf O O O O O O Hf Hf O O Hf O Hf O O Hf Hf O Hf Hf O O Hf O Hf O O Hf O O O O O O Hf O Hf O O Hf O O O Hf O Hf Hf O O Hf Hf O O O Ta O O Ta O O O O O V Ta O O Ta O V O Ta O O O O O O Ta O", "tags": "1110110010000111110001001100101010111010100110110100000000110000011111112122121211122221112122111121111112211221122212222121222211221112112221121111111111111111111111111111", "positions_angstrom": [[2.071, 3.411, 11.755], [10.455, 4.634, 9.831], [2.05, 1.904, 8.996], [2.556, 7.418, 8.814], [1.018, 2.183, 11.663], [8.907, 9.585, 12.372], [2.048, 0.667, 7.987], [3.734, 3.728, 6.053], [1.507, 9.494, 10.093], [0.396, 8.59, 7.769], [4.088, 7.032, 8.464], [5.14, 9.681, 6.934], [4.251, 5.845, 7.376], [0.819, 1.999, 9.988], [1.75, 0.828, 12.058], [8.028, 3.819, 12.526], [0.29, 7.226, 10.01], [0.88, 5.858, 12.238], [7.866, 5.01, 7.664], [4.957, 4.532, 6.738], [5.914, 10.472, 8.136], [8.239, 10.465, 9.372], [1.022, 4.642, 8.627], [4.654, 8.32, 7.674], [3.658, 9.758, 11.517], [6.092, 8.961, 10.216], [7.579, 8.41, 7.965], [7.849, 2.363, 8.404], [8.689, 2.362, 12.346], [9.134, 9.117, 5.892], [9.581, 7.109, 13.748], [1.551, 3.405, 7.715], [7.194, 4.327, 10.015], [1.189, 8.236, 9.117], [6.09, 9.786, 12.669], [10.424, 5.944, 10.902], [4.642, 7.566, 11.999], [7.139, 3.821, 8.484], [4.172, 4.81, 11.38], [9.204, 5.132, 5.521], [3.078, 3.946, 10.614], [6.347, 9.361, 5.859], [3.873, 10.435, 6.261], [2.388, 4.91, 9.482], [5.147, 9.077, 11.555], [7.524, 7.031, 5.778], [6.447, 5.842, 11.945], [8.846, 1.986, 10.801], [2.306, 0.413, 6.403], [3.351, 2.587, 9.632], [7.704, 5.474, 6.116], [7.001, 9.549, 8.959], [0.225, 5.644, 5.909], [2.143, 3.384, 6.173], [7.676, 8.526, 6.34], [5.615, 3.677, 7.955], [6.231, 4.824, 5.709], [2.024, 1.841, 5.67], [4.989, 6.534, 9.684], [6.288, 1.453, 10.507], [0.423, 7.21, 5.453], [0.58, 5.734, 7.503], [1.295, 9.807, 5.738], [1.266, 4.502, 5.344], [0.193, 8.676, 6.178], [5.048, 6.19, 11.269], [7.66, 4.944, 11.428], [7.68, 1.462, 9.797], [8.885, 5.983, 11.293], [7.572, 10.196, 13.139], [4.249, 1.286, 16.806], [2.027, 9.797, 11.625], [9.2, 6.916, 22.821], [8.547, 10.054, 18.666], [7.451, 9.669, 24.594], [5.703, 8.38, 24.215], [3.886, 0.26, 21.103], [2.205, 4.396, 22.631], [3.757, 8.129, 20.935], [3.954, 1.986, 24.653], [8.034, 4.208, 16.485], [3.916, 9.042, 18.864], [7.349, 2.864, 20.647], [9.207, 3.138, 24.219], [0.452, 0.552, 23.12], [5.708, 4.388, 22.634], [0.456, 1.986, 24.648], [2.097, 3.324, 18.701], [9.305, 2.142, 19.317], [7.434, 0.05, 20.92], [9.201, 8.381, 24.213], [9.215, 3.884, 20.561], [3.948, 9.67, 24.589], [7.452, 7.229, 24.641], [0.096, 3.174, 17.401], [0.623, 8.382, 20.91], [4.132, 5.559, 21.002], [8.994, 7.636, 19.859], [7.452, 5.797, 23.115], [8.005, 9.482, 16.686], [1.107, 7.854, 15.041], [4.097, 3.138, 20.299], [9.373, 9.508, 20.5], [8.978, 5.023, 18.863], [0.428, 6.905, 19.47], [3.95, 7.231, 24.641], [3.952, 4.426, 24.587], [2.273, 4.321, 20.503], [1.17, 9.229, 16.758], [0.448, 9.672, 24.585], [3.951, 5.799, 23.115], [7.507, 6.606, 18.963], [7.659, 1.271, 16.983], [7.456, 1.984, 24.656], [3.953, 0.552, 23.127], [0.454, 4.427, 24.582], [5.817, 4.218, 20.539], [5.706, 9.639, 22.636], [2.203, 6.919, 22.817], [5.707, 3.134, 24.221], [2.205, 1.666, 22.833], [7.92, 9.478, 14.562], [5.702, 6.913, 22.824], [0.447, 0.357, 20.552], [2.2, 9.642, 22.631], [9.205, 4.391, 22.631], [2.205, 3.138, 24.217], [5.706, 1.663, 22.84], [2.275, 9.631, 20.356], [2.535, 0.917, 19.07], [9.203, 1.667, 22.835], [7.454, 0.55, 23.128], [0.364, 5.483, 20.945], [3.921, 6.879, 17.477], [6.103, 2.924, 18.314], [2.201, 8.383, 24.21], [0.63, 3.041, 20.641], [5.413, 9.606, 20.537], [0.452, 5.801, 23.109], [7.457, 4.425, 24.589], [9.196, 9.642, 22.634], [7.445, 1.328, 19.165], [3.924, 2.494, 18.34], [0.453, 7.231, 24.637], [1.328, 8.597, 18.604], [5.349, 5.713, 15.52], [4.192, 6.932, 19.418], [10.473, 4.951, 15.123], [1.1, 8.981, 12.698], [9.953, 8.848, 13.834], [7.493, 5.48, 20.959], [9.92, 9.482, 15.745], [10.305, 2.463, 12.685], [2.658, 5.669, 14.852], [6.027, 2.787, 15.352], [3.942, 5.59, 16.218], [0.988, 6.183, 14.17], [2.361, 6.086, 19.429], [7.863, 1.299, 13.245], [0.761, 1.829, 18.868], [5.659, 5.555, 18.991], [6.912, 2.845, 16.64], [0.567, 0.531, 17.51], [9.829, 4.725, 16.934], [0.22, 6.305, 17.516], [6.007, 9.414, 16.48], [7.923, 7.603, 17.31], [3.898, 4.1, 17.062], [5.602, 0.391, 18.937], [3.016, 9.501, 16.201], [4.475, 10.014, 17.252], [6.078, 7.87, 19.722]]}, "structure_after_r2SCAN": {"cell_angstrom": [10.5, 10.5, 30.0], "elements": "O O Si O Si O O O O O Si Si O O O O O O O Si O O Si O O O O O Si O O O O Si O Si O Si O O Si O O O Si O O O Si O Si Si Si Si Si O O O O O O O O O Si Si Si Si O Si O Si O O O Hf O O O O O O O Hf Hf O O O O O Hf Hf O O O O O O Hf Hf O O Hf O Hf O O Hf Hf O Hf Hf O O Hf O Hf O O Hf O O O O O O Hf O Hf O O Hf O O O Hf O Hf Hf O O Hf Hf O O O Ta O O Ta O O O O O V Ta O O Ta O V O Ta O O O O O O Ta O", "tags": "1110110010000111110001001100101010111010100110110100000000110000011111112122121211122221112122111121111112211221122212222121222211221112112221121111111111111111111111111111", "positions_angstrom": [[2.162, 3.352, 11.765], [10.421, 4.606, 9.781], [2.078, 1.919, 8.975], [2.556, 7.418, 8.814], [1.079, 2.156, 11.661], [9.008, 9.457, 12.158], [2.048, 0.667, 7.987], [3.734, 3.728, 6.053], [1.552, 9.503, 10.057], [0.396, 8.59, 7.769], [4.088, 7.032, 8.464], [5.14, 9.681, 6.934], [4.251, 5.845, 7.376], [0.873, 1.997, 9.99], [1.772, 0.782, 12.061], [8.029, 3.758, 12.504], [0.251, 7.236, 9.974], [1.008, 5.782, 12.037], [7.866, 5.01, 7.664], [4.957, 4.532, 6.738], [5.914, 10.472, 8.136], [8.264, 10.456, 9.322], [1.022, 4.642, 8.627], [4.654, 8.32, 7.674], [3.742, 9.785, 11.45], [6.128, 8.907, 10.194], [7.579, 8.41, 7.965], [7.849, 2.363, 8.404], [8.748, 2.332, 12.29], [9.134, 9.117, 5.892], [9.776, 6.956, 13.605], [1.551, 3.405, 7.715], [7.175, 4.324, 10.015], [1.189, 8.236, 9.117], [6.194, 9.72, 12.635], [10.419, 5.919, 10.831], [4.662, 7.57, 11.99], [7.139, 3.821, 8.484], [4.193, 4.815, 11.364], [9.204, 5.132, 5.521], [3.112, 3.935, 10.602], [6.347, 9.361, 5.859], [3.873, 10.435, 6.261], [2.377, 4.899, 9.494], [5.207, 9.067, 11.532], [7.524, 7.031, 5.778], [6.467, 5.836, 11.945], [8.91, 2.0, 10.738], [2.306, 0.413, 6.403], [3.39, 2.596, 9.591], [7.704, 5.474, 6.116], [7.001, 9.549, 8.959], [0.225, 5.644, 5.909], [2.143, 3.384, 6.173], [7.676, 8.526, 6.34], [5.615, 3.677, 7.955], [6.231, 4.824, 5.709], [2.024, 1.841, 5.67], [4.995, 6.532, 9.677], [6.355, 1.365, 10.541], [0.423, 7.21, 5.453], [0.58, 5.734, 7.503], [1.295, 9.807, 5.738], [1.266, 4.502, 5.344], [0.193, 8.676, 6.178], [5.072, 6.19, 11.262], [7.663, 4.909, 11.433], [7.707, 1.442, 9.79], [8.9, 5.931, 11.285], [7.72, 10.097, 12.977], [4.614, 1.085, 16.507], [2.122, 9.788, 11.567], [9.554, 6.706, 22.486], [8.878, 9.845, 18.366], [7.804, 9.459, 24.259], [6.056, 8.17, 23.879], [4.244, 0.058, 20.759], [2.558, 4.186, 22.296], [4.122, 7.925, 20.613], [4.308, 1.776, 24.318], [8.294, 3.977, 16.134], [4.203, 8.821, 18.544], [7.672, 2.645, 20.352], [9.56, 2.928, 23.884], [0.805, 0.342, 22.785], [6.062, 4.178, 22.299], [0.81, 1.776, 24.312], [2.406, 3.147, 18.367], [9.633, 1.904, 19.04], [7.782, -0.167, 20.604], [9.554, 8.171, 23.878], [9.54, 3.657, 20.247], [4.301, 9.46, 24.253], [7.805, 7.019, 24.306], [0.378, 2.954, 17.105], [0.992, 8.187, 20.594], [4.484, 5.36, 20.667], [9.35, 7.418, 19.547], [7.806, 5.587, 22.779], [8.276, 9.257, 16.452], [1.323, 7.655, 14.881], [4.414, 2.955, 19.952], [9.726, 9.296, 20.176], [9.186, 4.719, 18.531], [0.803, 6.726, 19.158], [4.303, 7.021, 24.305], [4.306, 4.216, 24.251], [2.6, 4.12, 20.168], [1.47, 9.084, 16.438], [0.801, 9.462, 24.25], [4.304, 5.589, 22.779], [7.852, 6.386, 18.667], [7.936, 1.062, 16.686], [7.81, 1.774, 24.32], [4.306, 0.342, 22.791], [0.807, 4.217, 24.247], [6.15, 4.006, 20.2], [6.06, 9.429, 22.301], [2.556, 6.709, 22.481], [6.06, 2.924, 23.886], [2.558, 1.456, 22.497], [8.129, 9.313, 14.353], [6.055, 6.703, 22.489], [0.795, 0.158, 20.222], [2.553, 9.432, 22.295], [9.558, 4.181, 22.296], [2.559, 2.928, 23.882], [6.059, 1.453, 22.504], [2.628, 9.443, 20.028], [2.878, 0.732, 18.736], [9.556, 1.457, 22.5], [7.807, 0.34, 22.792], [0.694, 5.273, 20.598], [4.272, 6.675, 17.135], [6.41, 2.729, 18.028], [2.555, 8.173, 23.875], [0.972, 2.839, 20.332], [5.758, 9.375, 20.224], [0.805, 5.591, 22.774], [7.81, 4.215, 24.254], [9.55, 9.432, 22.299], [7.763, 1.125, 18.866], [4.232, 2.323, 17.991], [0.806, 7.021, 24.301], [1.627, 8.421, 18.259], [5.636, 5.517, 15.119], [4.544, 6.723, 19.076], [10.746, 4.733, 14.844], [1.26, 8.889, 12.612], [10.07, 8.71, 13.627], [7.822, 5.275, 20.637], [10.154, 9.353, 15.504], [10.355, 2.477, 12.647], [2.927, 5.511, 14.556], [6.277, 2.572, 15.051], [4.25, 5.406, 15.858], [1.222, 6.03, 13.958], [2.711, 5.891, 19.1], [8.035, 1.182, 13.175], [1.085, 1.642, 18.55], [5.997, 5.349, 18.656], [7.176, 2.625, 16.328], [0.894, 0.377, 17.18], [10.08, 4.488, 16.644], [0.484, 6.033, 17.269], [6.285, 9.129, 16.196], [8.274, 7.361, 17.006], [4.212, 3.909, 16.697], [5.969, 0.118, 18.601], [3.314, 9.336, 15.883], [4.784, 9.804, 16.947], [6.416, 7.67, 19.36]]}, "run_times": ["melt and quench of 2 cells with the learned potential PET-MAD, 64 runs (172 atoms): 2,149 to 5,078 s each on 4 vCPUs (AMD EPYC, Intel Xeon).", "r²SCAN relaxation, 128 runs (172 atoms): 144 to 738 s each on 16 vCPUs (AMD EPYC, Intel Xeon).", "HSE06 single point, 4 runs (172 atoms): 580 to 1,245 s each on 16 vCPUs (AMD EPYC, Intel Xeon)."]}